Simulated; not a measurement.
{"formula": "PtSe", "space_group": "P4_2/mmc", "property": "band gap under pressure", "method": {"name": "r²SCAN, from cells of slightly less and more volume with the shape and atoms relaxed, at 0 K", "program": "dft", "known_error": "In our tests of r²SCAN on nine mostly stiff crystals without moments, the gap's dE/d ln V was on average 1.0 eV from the measured one and its dE/dP 7 meV per GPa, though a soft crystal's error per GPa can be many times that."}, "notes": ["The remaining notes are on the crystal's structure and ground state.", "The ground state's two gaps alone don't show whether spin–orbit coupling has inverted the bands."], "caution": "Some of these results are doubtful; see the notes after them.", "values": {"gap_slope_with_pressure_meV_per_GPa": 9.6, "gap_slope_with_log_volume_eV": -1.06, "least_direct_gap_slope_with_log_volume_eV": -2.14, "hydrostatic_bulk_modulus_GPa": 110}, "structure": {"cell": {"a": 3.669, "c": 6.432}, "sites": [["Pt", "2c", 0, 0.5, 0], ["Se", "2e", 0, 0, 0.25]], "relaxed_in": "r²SCAN", "starting_structure": "a calculated one, made by putting other elements into a structure from the Materials Project or the Crystallography Open Database and relaxing it with the learned potential PET-OMat"}, "ground_state": {"method": "r²SCAN", "program": "dft", "energy_above_hull_meV_per_atom": 17, "band_gap_eV": 0.2, "band_gap_with_spin_orbit_eV": 0.29, "magnetic_order": "none"}, "notes_on_the_results": {"notes": ["With 1% less and more volume (steps of 0.01 in ln V), and the shape and atoms relaxed, the pressure changes by +1.12 and −1.08 GPa, which is a bulk modulus of 110 GPa. Each 1% of volume changes a by 0.48% and c by 0.03%.", "The r²SCAN gap changes by +10 meV when squeezed and by −11 meV when stretched, so dE/d ln V is −1.06 eV and dE/dP is 9.6 meV per GPa.", "The least direct gap changes by +21 meV when squeezed and by −21 meV when stretched, so its dE/d ln V is −2.14 eV and its dE/dP is 19.4 meV per GPa.", "Spin–orbit coupling may invert the bands, and these values, which leave it out, could then be far off.", "The remaining notes are on the crystal's structure and ground state.", "In r²SCAN, a gap as narrow as this crystal's is often half the real one, or less."]}, "run_times": {"this_property": ["r²SCAN relaxation in a fixed cell, 5 runs (4 atoms, 392 k-points, 1 step): 5 to 6 s each on 4 vCPUs (AMD EPYC), summing to 26 s.", "r²SCAN single point with band energies, 2 runs (4 atoms, 294 k-points): 7 s (bands at 150 k-points) and 7 s (bands at 131 k-points) on 4 vCPUs (AMD EPYC).", "Together these used 2.7 vCPU-minutes."]}}